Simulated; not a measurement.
{"formula": "Ni2B", "space_group": "I4/mcm", "property": "phonon spectrum", "method": {"name": "harmonic phonons by finite displacements in r²SCAN", "program": "The DFT code for the forces and phonopy 4.13 for the interpolation, with our own scripts for the force constants and sums", "known_error": "In our tests on crystals that r²SCAN makes metals without moments, the entropy at 298 K was typically 2% from the measured one and at worst 13% too low (13 crystals), the highest optical frequency at Γ, without any longitudinal shift, typically 4% and at worst 14% (14), and the zone's boundary wasn't tested."}, "notes": ["The force constants are from frozen waves at 4 distinct wavevectors, on a superlattice that is at least 8 Å across.", "The electrons are smeared by 0.15 eV, which weakens any anomaly that comes from the Fermi surface.", "On a superlattice under 10 Å across the displacements may be off by 5% or more, since it has few of the long waves on which they rest.", "The sums over the modes are given whether or not the crystal survives to each temperature, and leave out anharmonicity, thermal expansion and the electrons' part.", "The k-points can move a metal's low modes far: in our tests a denser mesh raised one by half in one metal, and made a large imaginary one real in another.", "An instability that the Fermi surface causes between the calculated wavevectors could be missed, as could a weak one to a uniform strain.", "The Debye temperature is that of a Debye spectrum with the same mean frequency, and can lie far from the usual one, which rests on the sound waves.", "The dispersion's lines are in the reciprocal axes of the conventional cell, and run from Γ up to the wave that doubles the primitive cell. A point with * is interpolated, which is least sure for the lowest branches, and can make a real mode imaginary. On a superlattice under 10 Å across, a low mode with * can be off by half or more, as one was in our test of HfVGe.", "Wavevectors q are in the reciprocal axes of the conventional cell."], "caution": "The crystal's structure or ground state is in some doubt; see the notes after the results.", "values": {"has_imaginary_modes": false, "highest_frequency_cm-1": 568, "optical_frequencies_at_gamma_cm-1": [159, 164, 174, 242, 242, 285, 305, 305, 326, 377, 421, 494, 494, 498, 498], "frequencies_at_zone_boundary_cm-1": {"q = (1/2, 1/2, 0)": [123, 143, 155, 165, 179, 183, 222, 249, 283, 300, 301, 319, 395, 434, 484, 488, 520, 568], "q = (0, 0, 1)": [141, 141, 166, 167, 167, 224, 224, 236, 280, 293, 323, 341, 409, 509, 511, 511, 562, 562], "q = (1/2, 0, 1/2)": [142, 142, 175, 175, 202, 202, 212, 212, 268, 268, 309, 309, 416, 416, 517, 517, 518, 518]}, "dispersion_cm-1": {"(ζ, 0, 0)": {"ζ = 0": [0, 0, 0, 159, 164, 174, 242, 242, 285, 305, 305, 326, 377, 421, 494, 494, 498, 498], "ζ = 1/4*": [57, 71, 120, 167, 169, 169, 232, 233, 293, 305, 309, 316, 382, 426, 499, 500, 502, 505], "ζ = 1/2*": [102, 129, 159, 175, 184, 211, 213, 224, 290, 301, 305, 321, 394, 449, 503, 505, 523, 531], "ζ = 3/4*": [131, 147, 162, 172, 181, 203, 218, 260, 270, 296, 315, 334, 405, 488, 509, 509, 550, 553], "ζ = 1": [141, 141, 166, 167, 167, 224, 224, 236, 280, 293, 323, 341, 409, 509, 511, 511, 562, 562]}, "(ζ, ζ, 0)": {"ζ = 0": [0, 0, 0, 159, 164, 174, 242, 242, 285, 305, 305, 326, 377, 421, 494, 494, 498, 498], "ζ = 1/8*": [41, 46, 89, 163, 166, 171, 235, 238, 289, 305, 308, 322, 380, 423, 493, 496, 501, 505], "ζ = 1/4*": [77, 89, 165, 165, 170, 172, 218, 232, 295, 303, 311, 313, 386, 428, 489, 492, 509, 531], "ζ = 3/8*": [107, 128, 153, 173, 178, 195, 218, 229, 292, 302, 302, 317, 392, 432, 486, 489, 517, 557], "ζ = 1/2": [123, 143, 155, 165, 179, 183, 222, 249, 283, 300, 301, 319, 395, 434, 484, 488, 520, 568]}, "(0, 0, ζ)": {"ζ = 0": [0, 0, 0, 159, 164, 174, 242, 242, 285, 305, 305, 326, 377, 421, 494, 494, 498, 498], "ζ = 1/4*": [59, 59, 127, 164, 170, 184, 233, 233, 281, 293, 293, 332, 394, 421, 494, 494, 508, 508], "ζ = 1/2*": [107, 107, 164, 207, 209, 209, 215, 216, 262, 262, 286, 341, 419, 439, 499, 499, 531, 531], "ζ = 3/4*": [135, 135, 165, 180, 180, 234, 234, 236, 255, 262, 322, 337, 414, 488, 507, 507, 553, 553], "ζ = 1": [141, 141, 166, 167, 167, 224, 224, 236, 280, 293, 323, 341, 409, 509, 511, 511, 562, 562]}}, "density_of_states": {"bin_width_cm-1": 40, "percent_of_modes": [0, 1, 3, 9, 18, 12, 7, 14, 3, 2, 7, 1, 16, 6, 0]}, "mean_frequency_cm-1": 306, "mean_frequency_by_element_cm-1": {"Ni": 226, "B": 466}, "debye_temperature_of_the_mean_frequency_K": 587, "widest_gap_cm-1": 36, "branch_groups": [{"branches": 12, "range_cm-1": [0, 341], "kinetic_energy_percent": {"Ni": 97}}, {"branches": 6, "range_cm-1": [377, 568], "kinetic_energy_percent": {"B": 93}}], "zero_point_energy_meV_per_atom": 56.9, "vibrational_free_energy_meV_per_atom": {"50 K": 57, "100 K": 56, "200 K": 47, "298 K": 30, "600 K": -61, "1000 K": -239}, "vibrational_entropy_J_per_K_mol_atoms": {"50 K": 0.7, "100 K": 4.2, "200 K": 13.0, "298 K": 20.5, "600 K": 36.1, "1000 K": 48.5}, "isochoric_heat_capacity_J_per_K_mol_atoms": {"50 K": 2.2, "100 K": 8.5, "200 K": 16.8, "298 K": 20.5, "600 K": 23.7, "1000 K": 24.5}, "isochoric_specific_heat_at_298_K_J_per_g_K": 0.479, "mean_on_site_force_constant_N_per_m": {"Ni": 199, "B": 143}, "rms_displacement_along_one_axis_at_298_K_Å": {"Ni": 0.063, "B": 0.076}, "rms_displacement_along_one_axis_at_0_K_Å": {"Ni": 0.038, "B": 0.06}, "rms_displacement_by_axis_at_298_K_Å": {"Ni": {"c": 0.063, "perpendicular to c": 0.063}, "B": {"c": 0.085, "perpendicular to c": 0.07}}}, "measured": ["Measured: heat capacity 63.6 J/(mol K) (298 K).", "Measured: standard entropy 66.3 J/(mol K) (tetragonal, 298 K).", "Measured: standard entropy 66.3 J/(mol K), or 22.1 J/(K·mol of atoms) (tetragonal, 298 K)."], "structure": {"cell": {"a": 4.927, "c": 4.215}, "sites": [["Ni", "8h", 0.169, 0.669, 0], ["B", "4a", 0, 0, 0.25]], "relaxed_in": "r²SCAN", "starting_structure": "a measured one from the Crystallography Open Database"}, "ground_state": {"method": "r²SCAN", "program": "dft", "energy_above_hull_meV_per_atom": 0, "magnetic_order": "none"}, "notes_on_the_results": {"notes": ["The zone's boundary is listed only where a wave doubles the cell. The softest mode there has 96% of its kinetic energy on Ni, and moves the atoms mostly along c. Ni moves furthest.", "The remaining notes are on the crystal's structure and ground state.", "Learned potentials relaxed some other structures of this formula and put them higher, and DFT didn't calculate them, so one may still be lower."]}, "run_times": {"this_property": ["r²SCAN single point (6 atoms, 12×12×12 k-mesh): 12 s on 4 vCPUs (Intel Xeon).", "r²SCAN single point, 14 runs: from 18 s (6 atoms, 12×12×12 k-mesh) to 85 s (12 atoms, 864 k-points) on 16 vCPUs, summing to 11 min.", "phonopy, phonon spectrum and thermal properties from given force constants (6 atoms): 2 s on 4 vCPUs (AMD EPYC).", "phonopy, phonon density of states from given force constants (6 atoms): 2 s on 4 vCPUs (AMD EPYC).", "phonopy, phonon dispersion from given force constants (6 atoms): 1 s on 4 vCPUs (AMD EPYC).", "Together these used 2.9 vCPU-hours."]}}